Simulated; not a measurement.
{"formula": "Tb3YN4", "space_group": "Cmmm", "property": "band gap", "method": {"name": "HSE06, without phonons or spin–orbit coupling", "program": "our DFT code", "known_error": "In our tests on six semiconductors with 4f electrons in the core, HSE06's gap was narrower than the measured one, mostly an edge of absorption, by 0.35 eV on average and by up to 0.6."}, "notes": ["Real 4f levels can lie within the gap, and absorb light below it.", "The remaining notes are on the crystal's structure and ground state.", "Tb is calculated as trivalent, with its 4f electrons held in the core, so their moment and levels are left out. Its PAW file is pslibrary's, regenerated with an added f projector that was set by agreement with VASP."], "values": {"band_gap_eV": 0.86, "gap_type": "direct", "valence_top_at": "Γ", "conduction_bottom_at": "Γ", "least_direct_gap_eV": 0.86}, "structure": {"cell": {"a": 6.956, "b": 9.838, "c": 3.478}, "sites": [["Tb", "2a", 0, 0, 0], ["Tb", "4f", 0.25, 0.25, 0.5], ["Y", "2b", 0.5, 0, 0], ["N", "4h", 0.2508, 0, 0.5], ["N", "4i", 0, 0.2504, 0]], "relaxed_in": "r²SCAN", "starting_structure": "a calculated one from the Alexandria database"}, "ground_state": {"method": "r²SCAN", "program": "our DFT code", "energy_above_hull_meV_per_atom": 0, "band_gap_eV": 0.38, "magnetic_order_without_4f_moments": "none"}, "run_times": {"this_property": ["Our DFT code, HSE06 single point with band energies (8 atoms, 128 k-points, bands at 3 k-points): 62 s on 16 vCPUs (Intel Xeon)."]}}